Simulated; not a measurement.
{"formula": "SrPd2ZnAl", "space_group": "I-4m2", "property": "optical response and colour of a metal", "method": {"name": "r²SCAN", "program": "dft", "known_error": "In our tests on 21 metals, its reflectance near 633 nm missed the measured one by 4 percentage points in the median, but by 19 to 28 in copper, TiN and AuAl₂, and in an earlier test by 38 in VN."}, "notes": ["The spectrum is that of independent particles, without local fields or spin–orbit coupling. The free electrons' damping isn't calculated, but taken as 0.1 eV. The transitions between bands are smeared by 0.1 eV, and their lifetimes, which would smooth peaks and dips, are left out.", "A reflectance is a flat surface's at normal incidence, and the colour is that of its mirror reflection in daylight. They and ε are means over polarisations. The film is free-standing and has that mean ε, and the sunlight is AM1.5G. The sphere is far smaller than the wavelength, and a value for a range is a mean over photon energy.", "The lowest plasmon is taken as the first energy at which ε₁ rises through zero with an ε₂ under 2, or under 5 if that zero is sharp. The strongest peak of energy loss can lie far higher. Over 8 eV ε₁ often grazes zero, so the plasmon can be many eV wide, and another zero could have counted. Its energy hasn't been tested against measurement."], "structure": {"cell": {"a": 4.235, "c": 11.154}, "sites": [["Sr", "2a", 0, 0, 0], ["Pd", "4e", 0, 0, 0.3754], ["Zn", "2c", 0, 0.5, 0.25], ["Al", "2d", 0, 0.5, 0.75]], "relaxed_in": "r²SCAN", "starting_structure": "a calculated one from the Alexandria database"}, "values": {"unscreened_plasma_energy_of_free_electrons_eV": 5.78, "least_unscreened_plasma_energy_over_polarisations_eV": 4.63, "polarisation_of_plasmon_and_onset": "across c", "lowest_plasmon_eV": 11.61, "interband_onset_eV": null, "reflectance_percent": {"450 nm": 52, "550 nm": 70, "633 nm": 77, "650 nm": 78}, "permittivity_at_633_nm": {"ε1": -14, "ε2": 10}, "interband_ε2": {"0.5 eV": 57, "0.75 eV": 36, "1 eV": 31, "1.25 eV": 30, "1.5 eV": 21, "2 eV": 9.0, "3 eV": 6.6, "5 eV": 3.3}, "plasmonic_quality_−ε1/ε2_at_633_nm": 1.4, "colour_CIELAB": {"L*": 87, "a*": 1, "b*": 15, "C*": 15}, "sunlight_absorbed_by_an_opaque_piece_percent": 28, "daylight_through_a_10_nm_film_percent": 41, "width_of_hyperbolic_range_eV": 0.0, "absorption_of_a_small_sphere_in_water_um2_per_um3": {"400 to 700 nm": 30, "700 to 1350 nm": 3.6}, "mean_interband_ε2_from_800_to_2500_nm": 34}, "ground_state": {"method": "r²SCAN", "program": "dft", "energy_above_hull_meV_per_atom": 68, "magnetic_order": "none"}, "notes_on_the_results": {"notes": ["The free electrons' plasma energy is 5.78 eV (6.3 across c and 4.6 along c). The plasmon is given for light polarised across c, where the crystal conducts best. That polarisation's ε₁ first rises through zero at 6.65 eV, but with an ε₂ of 2.3 that is too damped to count as a plasmon. With such a loss a zero counts only if its width is under a fifth of its energy, and this one's width is 3.28 eV. The lowest zero that is sharp, or has little loss, is the plasmon at 11.61 eV.", "For light polarised across c, the ε₂ of the transitions between bands is already over 1 at 0.3 eV, the lowest energy that is looked at, so no onset is given. A clear window, in which it stays under 1 just above the plasmon, is looked for only where the plasmon lies under 5 eV.", "At 633 nm, depending on the polarisation, it reflects 78% across c and 75% along c, a contrast of 3 points.", "The absorption of a small sphere of it in water has no strong, clear peak between 0.5 and 5 eV, but rises to 121 μm² per μm³ by 5 eV. The sphere's plasmon needs ε₁ near −3.5 and a small ε₂.", "From 5.44 eV to 6.41 eV, ε₁ is negative for one polarisation and positive for another, and that is the widest of several such stretches. But to count as hyperbolic it has to be larger in size than ε₂ in both, and no such range is 0.05 eV wide. Within that stretch it comes nearest at 6.05 eV, where ε is −0.48 + 2.3i across c and 0.57 + 2.7i along c."]}, "run_times": {"this_property": ["r²SCAN single point with independent-particle optics (5 atoms, 576 k-points, 77 bands, k·p interpolation between the k-points): 50 s on 4 vCPUs (AMD EPYC)."]}}